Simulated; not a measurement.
{"formula": "YHfSbO6", "space_group": "P-31c", "property": "Seebeck coefficient against doping and temperature", "of": {"carriers": "electrons"}, "method": {"name": "Boltzmann equation at a constant relaxation time, on HSE06's bands with spin–orbit coupling, as our own script fitted them to its levels and r²SCAN's", "program": "The DFT code and BoltzTraP2 26.3.1", "known_error": "In our only tests with gaps over 1 eV in r²SCAN, on three oxides and TiCoSb, whose gaps reach 2.2 eV, it fell short of all 14 measured coefficients, typically by a third. Our checks add no k-points between the lines that a note describes, so a value can occasionally be off by several times what they show, above all where many bands cross near an edge, as in a supercell."}, "notes": ["Each mass is that of one parabolic band with as many electrons and the same conductivity or Seebeck coefficient.", "The values without an axis are for grains of all orientations side by side.", "While one sign of carrier conducts, the coefficient depends on how the relaxation time changes with energy, and not on its length. The second set of values has scattering in proportion to the density of states, which in doped crystals missed measurements by more, nearly always falling short, and sometimes had the wrong sign.", "Doping only moves the Fermi level in the static crystal's bands, which is crude at 10²¹ per cm³. Phonon drag and polarons are left out, and whether the crystal can be so doped or so heated isn't calculated.", "The remaining notes are on the crystal's structure and ground state.", "The gap in r²SCAN is typically 20 to 30% too narrow, by our tests."], "structure": {"cell": {"a": 5.339, "c": 9.635}, "sites": [["Y", "2b", 0, 0, 0], ["Hf", "2c", "1/3", "2/3", 0.25], ["Sb", "2d", "2/3", "1/3", 0.25], ["O", "12i", 0.0139, 0.3627, 0.6369]], "relaxed_in": "r²SCAN", "starting_structure": "a calculated one from the Alexandria database"}, "values": {"net_doping_per_cm3": [1e+18, 1e+19, 1e+20, 1e+21], "seebeck_coefficient_microvolt_per_K": {"300 K": [-423, -231, -82, -72], "600 K": [-536, -341, -176, -115], "900 K": [-640, -444, -264, -145]}, "seebeck_coefficient_with_scattering_by_density_of_states_microvolt_per_K": {"300 K": [-373, -183, -43, 64], "600 K": [-461, -266, -89, 40], "900 K": [-531, -334, -146, 3]}, "seebeck_coefficient_by_axis_microvolt_per_K": {"a": {"300 K": [-424, -232, -83, -72], "600 K": [-537, -343, -177, -117], "900 K": [-643, -446, -267, -148]}, "c": {"300 K": [-418, -226, -76, -76], "600 K": [-528, -333, -168, -108], "900 K": [-629, -433, -254, -133]}}, "conductivity_over_relaxation_time_1e18_per_ohm_m_s": {"300 K": [0.049, 0.48, 4.3, 24], "600 K": [0.042, 0.41, 3.7, 22], "900 K": [0.03, 0.3, 2.8, 19]}, "conductivity_over_relaxation_time_by_axis_1e18_per_ohm_m_s": {"a": {"300 K": [0.058, 0.58, 5.3, 30], "600 K": [0.051, 0.5, 4.5, 27], "900 K": [0.037, 0.37, 3.4, 23]}, "c": {"300 K": [0.029, 0.28, 2.4, 13], "600 K": [0.024, 0.23, 2.0, 11], "900 K": [0.016, 0.16, 1.5, 9.4]}}, "fermi_level_above_the_conduction_band_bottom_eV": {"300 K": [-0.06, 0.0, 0.12, 0.32], "600 K": [-0.19, -0.06, 0.08, 0.29], "900 K": [-0.36, -0.18, 0.01, 0.24]}, "conductivity_mass_in_electron_masses": {"300 K": [0.58, 0.59, 0.65, 1.2], "600 K": [0.68, 0.68, 0.77, 1.3], "900 K": [0.93, 0.93, 1.0, 1.5]}, "seebeck_mass_in_electron_masses": {"300 K": [0.58, 0.58, 0.61, 2.5], "600 K": [0.69, 0.7, 0.83, 2.1], "900 K": [1.0, 1.1, 1.2, 1.9]}, "highest_power_factor_over_relaxation_time_1e10_W_per_m_K2_s": {"300 K": 13, "600 K": 29, "900 K": 39}, "doping_at_that_power_factor_per_cm3": {"300 K": 1e+21, "600 K": 1e+21, "900 K": 1e+21}, "seebeck_coefficient_at_that_power_factor_microvolt_per_K": {"300 K": -72, "600 K": -115, "900 K": -145}, "with_a_coefficient_of_at_least_100_microvolt_per_K": {"highest_power_factor_over_relaxation_time_1e10_W_per_m_K2_s": {"300 K": 3.2}, "doping_at_that_power_factor_per_cm3": {"300 K": 4e+19}, "seebeck_coefficient_at_that_power_factor_microvolt_per_K": {"300 K": -134}}, "gap_of_these_bands_eV": 5.48}, "ground_state": {"method": "r²SCAN", "program": "dft", "energy_above_hull_meV_per_atom": 72, "magnetic_order": "none"}, "notes_on_the_results": {"notes": ["The bands are r²SCAN's, corrected by a fit to HSE06's own levels at 36 k-points. Near the edges the fit misses a point that is left out of it by about 4 meV, on average.", "The bands have a gap of 5.48 eV, against a gap of 4.37 eV in r²SCAN with spin–orbit coupling.", "Within 0.3 eV of their bottom, the conduction bands have minima at Γ (one valley) and at M (3 valleys, 0.28 eV higher). Valleys with a barrier of under 15 meV between them count as one. Where two bands cross, the interpolation can make the crossing look like a valley.", "The sums count the calculated bands' states within 1.2 eV of the band edges, with BoltzTraP2's limit on the Fermi function's argument (fd._FD_XMAX) set to 60. For the second set, our script finds the mean squared velocity at each energy in bins of 0.005 meV, on up to eight randomly shifted k-meshes.", "BoltzTraP2 interpolated the bands from 312 k-points that symmetry leaves distinct, and misses further points near the edges by about 2 meV. The crystal's lattice planes lie up to 9.6 Å apart, so each k-point near a band edge was put on a line of 16 across the zone, at right angles to those planes. As a check, the sums were repeated with lines of half as many, and with a Fourier series that is smoother from one line to the next, each time with other random shifts. That changes the given tables of Seebeck coefficients and conductivities by 2% or less, with a coefficient's size taken as at least 86 μV/K and at most 500.", "The highest power factor is sought among the dopings of 10¹⁷ to 10²¹ per cm³ that give the coefficient the carriers' own sign, and leave the Fermi level within 0.5 eV of the gap. At 300, 600 and 900 K it is still rising at one of those limits. At 300 K its coefficient is under 100 μV/K in size, so the carriers' own conduction of heat would leave a poor thermoelectric."]}, "run_times": {"this_property": ["r²SCAN+SOC single point with band energies, 7 runs (18 atoms, 48 k-points): from 11 s (bands at 3 k-points) to 31 s (bands at 28 k-points) on 16 vCPUs, summing to 2.2 min.", "Gaussian-process model of a hybrid's correction to the bands, 3 runs: 1 to 2 s each on 4 vCPUs (Intel Xeon), summing to 4 s.", "HSE06+SOC single point with band energies, 3 runs (18 atoms, 18 k-points, light settings): from 95 s to 4.0 min (both of those: bands at 9 k-points) on 16 vCPUs, summing to 9.6 min.", "r²SCAN+SOC single point with band energies, 3 runs (18 atoms, 48 k-points): from 23 s (bands at 70 k-points) to 47 s (bands at 71 k-points) on 16 vCPUs (Intel Xeon), summing to 1.9 min.", "BoltzTraP2, band interpolation and Boltzmann transport, 3 runs (18 atoms, 16 bands): from 39 s (168 irreducible k-points) to 40 s (312 irreducible k-points) on 4 vCPUs (AMD EPYC), summing to 2.0 min.", "BoltzTraP2, band interpolation and search for valleys (18 atoms, 16 bands, 106 irreducible k-points): 3 s on 4 vCPUs (AMD EPYC).", "Together these used 3.8 vCPU-hours."]}}